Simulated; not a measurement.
{"formula": "C9H12N8", "space_group": "P-1", "property": "relaxed structure and formation energy", "method": {"name": "r²SCAN+rVV10", "program": "dft", "known_error": "On molecular and organic crystals with hydrogen in our tests, none with a Hubbard U, it put 14 formation energies 0.1 eV per atom below their measured enthalpies, and made volumes 5% too small, on average. Its competing phases and elements may have used any of our builds. Put on one zero, their energies agreed within 0.13 meV per atom in nine of ten, but about one magnetic run in fifty ended in another state."}, "notes": ["The hull is built from a list of measured and predicted phases of these elements, in the same method. Most of those were relaxed by a learned potential and then loosely by DFT, which in a few left the potential's cell as it was.", "The formation energy leaves out zero-point energy, which matters with so much hydrogen, and in our tests those of compounds rich in N–H bonds lay 0.06 to 0.19 eV per atom below their measured enthalpies.", "The cohesive energy is relative to free atoms, and not to free molecules.", "An organic compound can lie far above the hull and still keep, since its bonds change only over high barriers.", "The groups are judged by their atoms' distances, and leave out bonds to metals.", "A label such as C1 counts that element's sites, in the structure's order.", "The formation energy is relative to graphite, H₂ molecules and N₂ molecules.", "Our list of phases has no other structure of this formula, so none was compared.", "In a crystal of molecules, the gap in r²SCAN+rVV10 was typically 35 to 45% narrower than by G₀W₀ in our tests."], "structure": {"cell": {"a": 6.766, "b": 7.244, "c": 11.964, "alpha": 85.8, "beta": 78.97, "gamma": 64.12}, "sites": [["C", "2i", 0.0282, 0.1199, 0.2456], ["C", "2i", 0.0773, 0.6528, 0.7539], ["C", "2i", 0.112, 1.0011, 0.3352], ["C", "2i", 0.1421, 0.8136, 0.1405], ["C", "2i", 0.2146, 0.7871, 0.3217], ["C", "2i", 0.2302, 0.5437, 0.0248], ["C", "2i", 0.2986, 0.1758, 0.6139], ["C", "2i", 0.31, 0.6539, 0.4164], ["C", "2i", 0.424, 0.9779, 0.7685], ["H", "2i", 0.0175, 0.8942, 0.9199], ["H", "2i", -0.0178, 0.5958, 0.8196], ["H", "2i", 0.0849, 0.5932, 0.6715], ["H", "2i", 0.1075, 0.0724, 0.4126], ["H", "2i", 0.2114, 0.5694, 0.4498], ["H", "2i", 0.2454, 0.592, 0.7736], ["H", "2i", 0.3115, 0.7442, 0.4848], ["H", "2i", 0.3519, 0.1243, 0.9182], ["H", "2i", 0.4002, 0.3342, 0.2439], ["H", "2i", 0.4234, 0.2071, 0.3722], ["H", "2i", 0.4801, 0.5413, 0.3854], ["H", "2i", 0.5053, 0.8558, 0.9224], ["N", "2i", 0.0466, 0.0221, 0.1494], ["N", "2i", 0.1407, 0.7404, 0.0411], ["N", "2i", 0.2292, 0.6946, 0.2258], ["N", "2i", 0.258, 0.2186, 0.5217], ["N", "2i", 0.3039, 0.3699, 0.0005], ["N", "2i", 0.3262, 0.1581, 0.7185], ["N", "2i", 0.4179, 0.984, 0.88], ["N", "2i", 0.4817, 0.2041, 0.2863]], "relaxed_in": "r²SCAN+rVV10", "before_relaxation": {"source": "a measured one from the Crystallography Open Database", "space_group": "P-1", "cell": {"a": 7.118, "b": 7.303, "c": 12.172, "alpha": 84.61, "beta": 79.88, "gamma": 64.5}, "sites": [["C", "2i", 0.0276, 0.114, 0.242], ["C", "2i", 0.0825, 0.6596, 0.7576], ["C", "2i", 0.112, 0.9954, 0.3297], ["C", "2i", 0.1376, 0.8141, 0.1407], ["C", "2i", 0.2096, 0.7863, 0.3194], ["C", "2i", 0.2288, 0.5433, 0.0326], ["C", "2i", 0.2967, 0.1764, 0.6125], ["C", "2i", 0.3025, 0.6523, 0.4139], ["C", "2i", 0.4165, 0.9938, 0.7688], ["H", "2i", 0.012, 0.913, 0.9101], ["H", "2i", 0.0134, 0.6045, 0.8173], ["H", "2i", 0.0784, 0.6117, 0.6876], ["H", "2i", 0.1041, 0.054, 0.3959], ["H", "2i", 0.2213, 0.5773, 0.4426], ["H", "2i", 0.2263, 0.6171, 0.7675], ["H", "2i", 0.3011, 0.7336, 0.4719], ["H", "2i", 0.353, 0.116, 0.91], ["H", "2i", 0.418, 0.294, 0.243], ["H", "2i", 0.445, 0.185, 0.354], ["H", "2i", 0.4449, 0.5596, 0.3881], ["H", "2i", 0.484, 0.888, 0.915], ["N", "2i", 0.0437, 0.0193, 0.1484], ["N", "2i", 0.1386, 0.7422, 0.043], ["N", "2i", 0.224, 0.6948, 0.2259], ["N", "2i", 0.2655, 0.2045, 0.5212], ["N", "2i", 0.3014, 0.3728, 0.0138], ["N", "2i", 0.3162, 0.1694, 0.718], ["N", "2i", 0.4149, 0.9981, 0.8773], ["N", "2i", 0.4877, 0.1854, 0.2816]]}}, "values": {"formation_energy_eV_per_atom": -0.079, "energy_above_hull_meV_per_atom": 140, "cohesive_energy_eV_per_atom": 4.76, "band_gap_eV": 3.15, "gap_is_direct": false, "least_direct_gap_eV": 3.2, "density_g_per_cm3": 1.49, "volume_Å3_per_atom": 8.93, "magnetic_order": "none", "covalent_groups_of_non_metals_per_formula_unit": {"C7H8N4": 1, "C2H4N4": 1}, "dimensions_of_bonding": 0, "is_polar": false, "nearest_neighbours_Å": {"H–N": 1.02, "C–H": 1.08, "C–N": 1.17}, "neighbours": {"C1 and C5": "1 N at 1.34 to 1.35 Å and 2 C at 1.37 to 1.49 Å", "C2 and C8": "3 H at 1.09 Å and 1 C at 1.48 to 1.49 Å", "C3": "1 H at 1.08 Å and 2 C at 1.37 and 1.40 Å (C–C–C 119°)", "C4 and C9": "3 N at 1.33 to 1.36 Å", "C6 and C7": "2 N at 1.17 to 1.29 Å (171 to 174° apart)", "H1, H8, H10 and H12": "1 N at 1.02 to 1.04 Å, facing 1 N at 1.86 to 1.97 Å (N–H···N 165 to 178°)", "H2, H3, H4, H5, H6, H7 and H11": "1 C at 1.08 to 1.09 Å", "H9": "1 N at 1.02 Å, facing 1 N at 2.36 Å (N–H···N 152°)", "N1": "1 H at 1.04 Å and 2 C at 1.35 and 1.36 Å (C–N–C 122°)", "N2, N3 and N6": "2 C at 1.29 to 1.34 Å (118 to 123° apart)", "N4 and N5": "1 C at 1.17 Å", "N7 and N8": "2 H at 1.02 to 1.03 Å (116 to 120° apart) and 1 C at 1.33 to 1.34 Å"}, "lowest_mixture_of_other_formulas": [{"formula": "C3H6N6", "space_group": "P2_1/c", "share_of_atoms": 0.517, "formation_energy_eV_per_atom": -0.23}, {"formula": "NH3", "space_group": "P2_13", "share_of_atoms": 0.276, "formation_energy_eV_per_atom": -0.365, "structure_is_from": "the Materials Project"}, {"formula": "C", "share_of_atoms": 0.207}], "energy_above_that_mixture_meV_per_atom": 140}, "measured": ["Measured at 298 K: a = 7.118 Å, b = 7.303 Å, c = 12.172 Å, α = 84.61°, β = 79.88° and γ = 64.50° (Quinlan et al., CrystEngComm, 2002; COD 7216605). The relaxed volume is 7.9% smaller. In the measured cell, the relaxed fractional coordinates put every atom but H within 0.17 Å of its measured place, and every H within 0.27 Å. A measured place of H is often rough, above all where it was found with X-rays, which hardly see H and put it too near the atom that it is bonded to."], "notes_on_the_results": {"notes": ["DFT reaches this structure both by itself and after a learned potential has taken the relaxation's first steps. No distortion of lower symmetry was looked for, except any that an order of spins or orbitals brings, so the crystal may be unstable against one.", "Its volume ends 8% smaller than in the measured structure from which it began. The calculation leaves out thermal and zero-point expansion.", "The strongest bonds, judged by their lengths, form separate C₇H₈N₄ and C₂H₄N₄ groups, and the shortest contact between those is H–N at 1.86 Å. That joins two of one kind of part, and not parts of different kinds. Between atoms other than H it is N–N at 2.90 Å.", "No moments survive from a start with parallel spins.", "The band gap is indirect, from a point near k = (0.51, 0.28, 0.09) to Γ. The least direct gap lies at Γ. Here k is in the reciprocal axes of the conventional cell."]}, "run_times": {"relaxation_and_ground_state": ["The learned potential PET-MAD, first guess at the structure, which DFT may not use (58 atoms): 38 s on 4 vCPUs (AMD EPYC).", "r²SCAN+rVV10 single point, 2 runs (58 atoms, 18 k-points, spin-polarised): 12 to 17 s each on 16 vCPUs (AMD EPYC).", "r²SCAN+rVV10 relaxation, 5 runs (58 atoms): from 11 s (24 k-points, 2 steps) to 26 s (90 k-points, 2 steps) on 16 vCPUs, summing to 1.8 min.", "r²SCAN+rVV10 single point with band energies, 3 runs (58 atoms, 24 k-points): from 10 s (bands at 15 k-points) to 22 s (bands at 89 k-points) on 16 vCPUs (AMD EPYC), summing to 45 s.", "Together these used 50 vCPU-minutes."]}}